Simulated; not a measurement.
{"material": "amorphous Si₆₄Al₃₆ oxynitride with 55% N", "nominal_atomic_percent": {"Al": 14.83, "N": 32.34, "O": 26.46, "Si": 26.37}, "how_its_cells_were_made": "The learned potential PET-MAD-S 1.6 cooled 6 melts of about 101 atoms (starting temperature 3700 to 4200 K) at 82 to 92 K/ps, with its pressure corrected to DFT's, to 45% of their starting temperature, and then to 300 K in a few ps. VASP, in r²SCAN+rVV10 without spin, then relaxed each glass's atoms and volume at 0 K. Springs kept the hot anions from pairing. So fast a quench leaves more disorder than a real glass has, and the composition may really crystallise or unmix.", "cell": "Number 2 of 6. One cell's values scatter about the glass's.", "atoms_in_the_cell": {"Al": 15, "N": 33, "O": 27, "Si": 27}, "structure": {"method": "A learned potential's quench, last relaxed in r²SCAN+rVV10 by our DFT code.", "cubic_cell_side_angstrom": 10.385, "positions_angstrom": {"Al": [[5.8, 5.54, 1.46], [7.82, 9.76, 9.47], [1.24, 0.17, 4.78], [9.22, 9.27, 1.47], [9.78, 5.9, 5.59], [4.63, 3.66, 9.24], [4.32, 3.09, 6.3], [5.27, 5.65, 6.29], [3.08, 8.84, 2.19], [0.75, 7.78, 3.22], [6.8, 1.85, 7.97], [7.9, 7.28, 6.96], [9.58, 5.9, 8.91], [5.77, 8.85, 7.52], [0.18, 4.48, 3.13]], "N": [[4.46, 5.52, 2.68], [1.42, 9.61, 3.13], [9.16, 6.01, 7.25], [2.85, 3.65, 5.23], [4.87, 8.33, 3.1], [7.34, 8.18, 8.55], [9.48, 10.05, 10.15], [2.91, 7.95, 0.53], [9.89, 4.0, 0.34], [8.37, 6.19, 10.19], [9.79, 2.81, 2.81], [2.03, 1.53, 3.88], [1.25, 8.84, 8.92], [1.69, 4.9, 1.89], [1.06, 1.7, 1.04], [7.37, 2.12, 4.12], [1.44, 1.09, 8.9], [0.95, 6.12, 9.65], [9.63, 0.52, 4.92], [7.51, 8.76, 0.8], [0.78, 2.23, 6.5], [9.34, 5.68, 2.44], [1.7, 5.15, 6.97], [8.25, 2.38, 6.78], [9.26, 8.31, 3.3], [5.81, 1.85, 1.62], [4.13, 8.74, 8.45], [2.09, 3.81, 9.6], [0.83, 6.71, 4.76], [7.12, 4.28, 1.29], [3.83, 6.36, 5.27], [6.22, 2.84, 9.37], [5.57, 7.14, 0.27]], "O": [[2.13, 10.25, 6.6], [4.82, 2.7, 4.22], [4.38, 4.53, 0.44], [5.18, 9.72, 0.82], [0.08, 4.26, 4.97], [8.6, 8.65, 6.07], [3.4, 2.11, 7.46], [3.48, 6.22, 8.92], [7.16, 9.49, 4.09], [3.33, 3.03, 2.3], [5.23, 9.39, 5.9], [2.56, 7.38, 3.08], [8.24, 6.29, 4.78], [6.68, 0.17, 8.36], [8.94, 0.42, 2.39], [9.79, 0.22, 7.59], [5.81, 2.12, 6.48], [3.21, 0.28, 1.74], [5.1, 0.41, 3.64], [2.17, 7.76, 6.75], [8.34, 2.01, 0.47], [3.74, 1.77, 10.22], [0.33, 8.05, 1.2], [6.36, 4.39, 5.61], [4.59, 4.41, 7.55], [6.9, 6.89, 2.43], [6.15, 7.06, 6.73]], "Si": [[4.06, 7.57, 9.74], [2.08, 2.08, 10.07], [2.18, 6.48, 5.79], [6.0, 8.37, 1.58], [8.62, 5.04, 1.04], [4.59, 0.84, 0.95], [7.06, 2.91, 5.65], [3.99, 6.79, 3.65], [8.68, 9.28, 4.63], [2.56, 8.9, 7.76], [2.0, 1.38, 7.36], [6.87, 2.78, 0.55], [2.17, 5.3, 8.59], [1.74, 0.79, 2.38], [0.22, 10.23, 8.99], [1.34, 3.77, 5.95], [9.8, 2.41, 1.15], [1.33, 7.81, 10.31], [7.26, 7.42, 10.03], [3.18, 2.72, 3.89], [5.57, 9.44, 4.35], [8.36, 6.79, 3.25], [8.93, 1.55, 3.54], [9.59, 1.42, 6.52], [1.05, 4.71, 0.36], [5.89, 1.8, 3.33], [3.39, 4.58, 1.81]]}}, "density": {"method": "The volume that VASP's r²SCAN+rVV10 gave after the learned potential's quench.", "known_error": "It was 4% from the measured density (root mean square) in 45 oxide glasses and dense films.", "g_per_cm3": 3.05}, "thermal_conductivity": {"method": "Calculated by the harmonic theory of Allen and Feldman, in r²SCAN+rVV10 without spin, by our plane-wave PAW DFT code. That relaxed the cell's atoms again at its volume, to 0.003 eV/Å, and found its force constants by perturbation theory, at 500 eV and Γ. They were interpolated to 4×4×4 wavevectors, with the long-ranged forces of the Born charges. A mode's diffusivity sums its couplings to the others by the heat flux, and we gave that sum's delta function a Gaussian's standard deviation of 1.6 meV, which is four spacings of the lower half of the modes. The modes have Bose–Einstein statistics, and the structure is frozen at every temperature. Anharmonicity, the long free paths of sound waves, any electrons' heat and a film's interfaces are left out.", "known_error": "It usually reads low, and it failed its check on films. For about 55 bulk oxide glasses at room temperature, it gave a median 0.8 of the measured value, and 0.65 to 1.1 for eight in ten. About a quarter of those were measured as diffusivities, which we multiplied by our own heat capacities. For 19 oxide and nitride films the median was 0.8 too, but that range was 0.5 to 1.6, and it predicted the changes between one laboratory's films no better than assuming none. In–Zn and In–Ga–Zn oxides read 0.45 to 0.75, and no oxide of Hf or Zr could be checked. Other temperatures are nearly unchecked, and the cold values can be much lower still, as Si₃N₄'s was at 100 K.", "at_300_k_w_per_m_k": 1.35, "along_x_y_and_z_at_300_k_w_per_m_k": [1.37, 1.34, 1.34], "by_temperature_w_per_m_k": {"100 K": 0.511, "150 K": 0.816, "200 K": 1.05, "250 K": 1.22, "300 K": 1.35, "400 K": 1.52, "500 K": 1.62, "600 K": 1.69}}, "dielectric_response": {"method": "Perturbation theory in r²SCAN+rVV10 by our DFT code, on a shifted 2×2×2 mesh, with the ions' part from the harmonic modes at Γ. One soft mode can dominate that part in a cell.", "known_error": "These weren't themselves checked against measurements. In 356 oxide cells both constants were a median 2% above those of a method in VASP, whose static constant erred by about 25% against measured oxides. That one was 1.6 to 1.8 times too high for five of nine films with much La or Zr, and only 0.4 to 0.6 of the four highest measured constants, those of Nb₂O₅, SrTa₂O₆, LaLuO₃ and a bismuth borate.", "electronic_dielectric_constant": 3.52, "static_dielectric_constant": 9.2, "mean_born_charges_e": {"Al": 2.86, "N": -2.31, "O": -2.01, "Si": 3.24}}, "run_times": ["r²SCAN+rVV10 relaxation, perturbation theory with a field and Allen–Feldman sums in our DFT code (102 atoms): 337 s on 16 vCPUs (AMD EPYC)."]}